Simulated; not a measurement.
{"formula": "CaAl2", "space_group": "Fd-3m", "property": "surface energy and work function", "of": {"face": "(1 0 0)", "terminations": ["Ca, with 2 Al at 1.00 Å beneath it as cut", "2 Al, with Ca at 1.00 Å beneath it as cut"]}, "method": {"name": "r²SCAN on a slab", "program": "dft", "known_error": "In our r²SCAN tests, work functions were 0.2 eV too low on average and up to 0.7 (37 faces of 16 crystals), and five elements' mean surface energies within 21% of measurement; compounds' are untested."}, "notes": ["The surface stress is rough: in our test on one face of a metal, it went from 0.8 to 1.9 N/m with the mesh and the thickness.", "The cut breaks 31.4 Ca–Al (3.31 Å), 12.6 Al–Al (2.82 Å) and 6.3 Ca–Ca (3.46 Å) bonds per nm², for the two new faces together.", "The slab's two sides differ, so its energy and stress are their means, and any pair of numbers is in the order of the terminations.", "The slab is bare and stoichiometric. A learned potential (PET-OMat) chose its cut and starting positions, from which r²SCAN relaxed it, with its middle held. A reconstruction may have been missed, and no other thickness was tried."], "caution": "The crystal's structure or ground state is in some doubt; see the notes after the results.", "structure": {"origin_choice": 2, "cell": {"a": 7.983}, "sites": [["Ca", "8a", 0.125, 0.125, 0.125], ["Al", "16d", 0.5, 0.5, 0.5]], "relaxed_in": "r²SCAN", "starting_structure": "a measured one from the Crystallography Open Database", "slab": {"atoms": 24, "thickness_A": 16.0, "surface_cell": {"a": 5.64, "b": 5.64, "gamma": 90.0}}}, "values": {"mean_surface_energy_J_per_m2": 1.09, "work_function_eV": [2.56, 3.99], "mean_tensile_surface_stress_averaged_over_directions_N_per_m": 1.0, "outer_atoms_move_out_from_slab_middle_A": [{"Ca": 0.0}, {"Al": -0.16}]}, "ground_state": {"method": "r²SCAN", "program": "dft", "energy_above_hull_meV_per_atom": 0, "magnetic_order": "none"}, "notes_on_the_results": {"notes": ["Another cut of this face gives 1.04 J/m².", "The remaining notes are on the crystal's structure and ground state.", "Learned potentials relaxed some other structures of this formula and put them higher, and DFT didn't calculate them, so one may still be lower."]}, "run_times": {"this_property": ["The learned potential PET-OMat, first guess at the structure, which DFT may not use (6 atoms): 14 s on 4 vCPUs (Intel Xeon).", "The learned potential PET-OMat, screening and relaxations of candidate slabs, 4 runs (at most 112 atoms): from 33 s (1 face) to 76 s (7 faces) on 16 vCPUs, summing to 3.2 min.", "r²SCAN relaxation in a fixed cell, 7 runs (cell with vacuum): from 10 s (18 atoms, 49 k-points, 4 steps) to 53 s (36 atoms, 28 k-points, 5 steps) on 16 vCPUs (AMD EPYC), summing to 3.5 min.", "r²SCAN single point, 9 runs: from 9 s (18 atoms, 100 k-points, cell with vacuum) to 47 s (36 atoms, 60 k-points, cell with vacuum) on 16 vCPUs (AMD EPYC), summing to 4.5 min.", "r²SCAN single point, 3 runs (6 atoms): from 28 s (1,500 k-points) to 47 s (1,610 k-points) on 4 vCPUs (AMD EPYC), summing to 1.7 min.", "Together these used 3.1 vCPU-hours.", "These runs were for 7 cuts of its faces together."]}}